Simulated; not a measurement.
{"formula": "PdPtSi", "space_group": "Pnma", "property": "optical response and colour of a metal", "method": {"name": "r²SCAN", "program": "dft", "known_error": "In our tests on 21 metals, its reflectance near 633 nm missed the measured one by 4 percentage points in the median, but by 19 to 28 in copper, TiN and AuAl₂, and in an earlier test by 38 in VN."}, "notes": ["The spectrum is that of independent particles, without local fields or spin–orbit coupling. The free electrons' damping isn't calculated, but taken as 0.1 eV. The transitions between bands are smeared by 0.1 eV, and their lifetimes, which would smooth peaks and dips, are left out.", "A reflectance is a flat surface's at normal incidence, and the colour is that of its mirror reflection in daylight. They and ε are means over polarisations. The film is free-standing and has that mean ε, and the sunlight is AM1.5G. The sphere is far smaller than the wavelength, and a value for a range is a mean over photon energy.", "The lowest plasmon is taken as the first energy at which ε₁ rises through zero with an ε₂ under 2, or under 5 if that zero is sharp. The strongest peak of energy loss can lie far higher. Over 8 eV ε₁ often grazes zero, so the plasmon can be many eV wide, and another zero could have counted. Its energy hasn't been tested against measurement."], "structure": {"cell": {"a": 6.424, "b": 3.751, "c": 7.224}, "sites": [["Pd", "4c", 0.029, 0.25, 0.1544], ["Pt", "4c", 0.1401, 0.25, 0.5747], ["Si", "4c", 0.2576, 0.25, 0.8812]], "relaxed_in": "r²SCAN", "starting_structure": "a guess, made by putting other elements into another crystal's structure, and relaxing or resizing it with learned potentials"}, "values": {"unscreened_plasma_energy_of_free_electrons_eV": 3.46, "least_unscreened_plasma_energy_over_polarisations_eV": 2.76, "polarisation_of_plasmon_and_onset": "along b", "lowest_plasmon_eV": 19.32, "interband_onset_eV": null, "reflectance_percent": {"450 nm": 46, "550 nm": 53, "633 nm": 56, "650 nm": 57}, "permittivity_at_633_nm": {"ε1": -0.68, "ε2": 23}, "interband_ε2": {"0.5 eV": 35, "0.75 eV": 26, "1 eV": 29, "1.25 eV": 32, "1.5 eV": 28, "2 eV": 22, "3 eV": 14, "5 eV": 7.8}, "plasmonic_quality_−ε1/ε2_at_633_nm": 0.03, "colour_CIELAB": {"L*": 78, "a*": 1, "b*": 7, "C*": 7}, "sunlight_absorbed_by_an_opaque_piece_percent": 45, "daylight_through_a_10_nm_film_percent": 25, "width_of_hyperbolic_range_eV": 0.0, "absorption_of_a_small_sphere_in_water_um2_per_um3": {"400 to 700 nm": 15, "700 to 1350 nm": 4.4}, "mean_interband_ε2_from_800_to_2500_nm": 30}, "ground_state": {"method": "r²SCAN", "program": "dft", "energy_above_hull_meV_per_atom": 0, "magnetic_order": "none"}, "notes_on_the_results": {"notes": ["The free electrons' plasma energy is 3.46 eV (3.7 along a, 3.8 along b and 2.8 along c). The plasmon is given for light polarised along b, where the crystal conducts best. That polarisation's ε₁ first rises through zero at 0.94 eV, but with an ε₂ of 23 that is too damped to count as a plasmon. The lowest zero that is sharp, or has little loss, is the plasmon at 19.32 eV.", "Up to 8 eV, the mean ε₂ of the transitions between bands has a local peak of 32 at 1.2 eV. For light polarised along b, the ε₂ of the transitions between bands is already over 1 at 0.3 eV, the lowest energy that is looked at, so no onset is given. A clear window, in which it stays under 1 just above the plasmon, is looked for only where the plasmon lies under 5 eV.", "At 633 nm, by axis, ε is −0.28 + 19i along a, −2.8 + 23i along b and 1.0 + 26i along c. Depending on the polarisation, it reflects 53% along a, 58% along b and 57% along c, a contrast of 5 points.", "The absorption of a small sphere of it in water has no strong, clear peak between 0.5 and 5 eV, but rises to 50 μm² per μm³ by 5 eV. The sphere's plasmon needs ε₁ near −3.5 and a small ε₂.", "From 3.57 eV to 4.56 eV, ε₁ is negative for one polarisation and positive for another, and that is the widest of several such stretches. But to count as hyperbolic it has to be larger in size than ε₂ in both, and no such range is 0.05 eV wide. Within that stretch it comes nearest at 4.34 eV, where ε is 1.2 + 8.4i along a, 0.29 + 7.5i along b and −1.2 + 8.0i along c."]}, "run_times": {"this_property": ["r²SCAN single point with independent-particle optics (12 atoms, 360 k-points, 180-point k-mesh for the optics, 176 bands, k·p interpolation between the k-points): 1.8 min on 4 vCPUs (AMD EPYC)."]}}